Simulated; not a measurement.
{"formula": "FePt3", "space_group": "Pm-3m", "property": "magnetic moments under pressure", "method": {"name": "r²SCAN, from cells of slightly less and more volume with the shape and atoms relaxed, at 0 K", "program": "dft", "known_error": "In our tests of r²SCAN on three strongly magnetic metals, the net moment's fall with pressure was within 12% of the measured one in two of them, but three times too small in YFe₂, and in 29 crystals whose d ln m/d ln V was 1 or more, another meta-GGA found no magnetic order in half, and typically differed by a factor of two in the rest."}, "notes": ["The values leave out spin–orbit coupling.", "The remaining notes are on the crystal's structure and ground state.", "A non-collinear magnetic order, of which none was calculated, may be lower.", "r²SCAN can give a metal moments that are too large, or that the real one lacks, and can choose the wrong order."], "caution": "The crystal's structure or ground state is in some doubt; see the notes after the results.", "values": {"log_moment_slope_with_log_volume": 0.31, "hydrostatic_bulk_modulus_GPa": 250}, "structure": {"cell": {"a": 3.884}, "sites": [["Fe", "1a", 0, 0, 0], ["Pt", "3c", 0, 0.5, 0.5]], "relaxed_in": "r²SCAN", "starting_structure": "a measured one from the Crystallography Open Database"}, "ground_state": {"method": "r²SCAN", "program": "dft", "energy_above_hull_meV_per_atom": 0, "magnetic_order": "antiferromagnetic"}, "notes_on_the_results": {"notes": ["With 2% less and more volume (steps of 0.02 in ln V), and the shape and atoms relaxed, in the same magnetic order, the pressure changes by +5.25 and −4.74 GPa, which is a bulk modulus of 250 GPa.", "The integral of the spin density's size, which is 1.01 μB per atom, changes by −0.64% when squeezed and by +0.60% when stretched, so d ln m/d ln V is 0.31.", "The remaining notes are on the crystal's structure and ground state.", "Learned potentials relaxed some other structures of this formula and put them higher, and DFT didn't calculate them, so one may still be lower.", "In its magnetic order, a distortion strains the crystal by up to 0.8%, which is averaged out in the structure that is given."]}, "run_times": {"this_property": ["r²SCAN relaxation in a fixed cell, 5 runs (8 atoms, 810 k-points, spin-polarised, 1 step): 12 to 25 s each on 16 vCPUs, summing to 84 s."]}}